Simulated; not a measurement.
{"formula": "Ba2ZnAmO6", "space_group": "Fm-3m", "property": "magnetic ordering temperature, exchange couplings and magnons", "method": {"name": "r²SCAN fit to collinear orders' energies, with a classical Monte Carlo", "program": "The DFT code and UppASD 6.0.2", "known_error": "Our tests had too few crystals with such spins to give its error."}, "notes": ["These values belong to the calculated collinear order, which may well not be the real one, and another order would have others.", "The couplings are from the energies of collinear orders, with the relaxed crystal held. 10 runs were made, in cells of up to 40 atoms. The k-meshes have 32 to 64 points. The order's distortion, which is averaged out of the structure, is left out of these runs too. It lowers the calculated order, so the model can understate that order's stability and its ordering temperature.", "The Curie–Weiss temperature is much rougher than an ordering temperature, and can have the wrong sign where couplings compete.", "With the same couplings, quantum spins S would have mean-field and Curie–Weiss temperatures (S + 1)/S times as large as these classical ones.", "The remaining notes are on the crystal's structure and ground state.", "Nearly all the compounds of Am from which the hull is built are copies of like elements' compounds, so a missing competing phase is likelier than usual.", "A partly filled 5f shell has several states in r²SCAN, and a calculation can end in one that is up to 0.1 eV per atom above the lowest, with another gap and another ranking of the magnetic orders. In our tests against measurement, r²SCAN bound trivalent americium too weakly, by about 0.8 eV for each Am atom, and tetravalent by 0.4. So it can make americium divalent where it really isn't.", "r²SCAN puts the filled 5f levels of americium too high and the empty ones too low, so the real gap may be much wider than r²SCAN's, as it was by 1.5 to 2 eV in our tests of three dioxides.", "r²SCAN can choose the wrong magnetic order, or give one to a crystal that really has none."], "caution": "Some of these results are doubtful; see the notes after them.", "structure": {"cell": {"a": 8.342}, "sites": [["Ba", "8c", 0.25, 0.25, 0.25], ["Zn", "4a", 0, 0, 0], ["Am", "4b", 0.5, 0.5, 0.5], ["O", "24e", 0.2523, 0, 0]], "relaxed_in": "r²SCAN", "starting_structure": "a guess, made by putting other elements into another crystal's structure, with its cell estimated from like compounds, by learned potentials and a fit to DFT's volumes"}, "values": {"neel_temperature_K": null}, "ground_state": {"method": "r²SCAN", "program": "dft", "energy_above_hull_meV_per_atom": 0, "magnetic_order": "antiferromagnetic"}, "notes_on_the_results": {"notes": ["The fit is too poor for any of the figures below to be given as a value. Such a misfit comes from couplings of more than two spins, from orbitals that are filled differently in different orders, or from longer couplings than could be fitted.", "They are fitted to E = −Σ J e·e over pairs of unit vectors, so a positive J favours parallel spins. There are 2 couplings, out to 8.3 Å, which take in those of longer bonds. Of the couplings, 1 is too small to tell from none, and taken as none. The fit misses the energies by 29 meV per spin, where those energies span 83 meV per spin. The spins are Am 3.0 μB, by the orders' net moments. Spin–orbit coupling is left out, and the functional describes the f moments of Am badly, so what follows may be far from the truth.", "The chief couplings in meV, each with the first atom's number of such neighbours and how their spins lie: Am–Am +1.84 (12 at 5.90 Å, 67% opposed).", "All of one atom's couplings add up to: Am −7.37 meV. In such a sum each counts as positive where it favours this order. In the model, parallel spins lie 15 meV per spin below this order, with the structure held.", "Cooled in UppASD, the model ends in another collinear order, 15 meV per spin below this order. In that state the Am–Am pairs at 5.90 Å that are opposed in this order have a mean cosine of +1.00. The gain is under twice what the fit misses its own energies by, so it doesn't show which state is really lower.", "In a classical Monte Carlo (UppASD) the cooled state orders at 68 K, against 85 K in mean field. That state isn't the collinear order that was calculated. The Curie–Weiss temperature is +85 K for these classical spins.", "The remaining notes are on the crystal's structure and ground state.", "The ground state's moments on americium are the spins alone, without the orbital moments that spin–orbit coupling brings. The real moments on americium, and their order, may be quite different, or they may vanish.", "A distortion to a lower symmetry strains the crystal by up to 0.4% and shifts atoms by up to 0.08 Å, which is averaged out in the structure that is given."]}, "run_times": {"this_property": ["r²SCAN single point, 4 runs (20 atoms, 64 k-points, spin-polarised): 65 s to 2.0 min each on 4 vCPUs (Intel Xeon), summing to 6.2 min.", "r²SCAN single point, 6 runs (40 atoms, spin-polarised): from 29 s (32 k-points) to 4.2 min (36 k-points) on 16 vCPUs (Intel Xeon), summing to 12 min.", "UppASD, classical Heisenberg Monte Carlo temperature scan with the model's ground state (2 spins and 12 couplings per cell, supercells of some thousands of spins): 20 s on 16 vCPUs (Intel Xeon).", "Together these used 3.8 vCPU-hours."]}}